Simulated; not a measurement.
{"molecule": "RhCp(C2Me2)(CO)", "what": "The cross section and rate for the ionisation of (2-butyne)(carbonyl)(cyclopentadienyl)rhodium by electrons, with its polarisability, in the gas", "formula": "C10H11ORh", "ligands": {"Cp": "cyclopentadienyl", "C2Me2": "2-butyne", "CO": "carbonyl"}, "about": "Each species is calculated as one molecule in vacuum, in its lowest form found. Molecules are chosen to fill series, and some have never been made.", "series": ["The ions of MCp(C2Me2)(CO), in the gas", "The ions of RhCp(CO)L (L neutral), in the gas"], "method": {"structure": "The lowest form found of the neutral, a singlet, from starts that the learned potential OrbMol-v2 proposed. It was relaxed in ωB97X-D3(BJ), in PySCF.", "cross_section": "The binary-encounter-Bethe (BEB) model of Kim and Rudd (Phys. Rev. A 50, 3954), a formula with no fitted constant, on the binding and kinetic energies of Hartree–Fock orbitals from PySCF 2.15.1. Those are in def2-TZVP. The level with the largest share (97%) of the orbital that ωB97X-D3(BJ)'s ion lacks is moved to ωB97M-V's vertical ionisation energy, as is any that lies above that, and the others keep Hartree–Fock's energies, which are often too deep. The rates depend strongly on those levels, so they're rougher than the peak. It's the total over all the ions that a collision gives, but leaves out excitation followed by autoionisation. Orbitals of like energies are listed together. Atoms beyond Ne have that basis uncontracted, and SBKJC core potentials, after Huo and Kim (Chem. Phys. Lett. 319, 576). Ionisation from those cores is left out.", "on_G₀W₀'s_levels": "The same sum, on ωB97X-D3(BJ)'s orbitals in that basis, with their binding energies from PySCF's G₀W₀ (density-fitted, by analytic continuation), and with no level moved. Each estimates a band of the photoelectron spectrum, without spin–orbit coupling, though beyond about 20 eV a real band often breaks up into satellites. Levels that DFT puts deeper than 40 eV only keep DFT's energies, and are marked so. A level's make-up is Löwdin's, in the free atoms' orbitals.", "dipole_and_polarisability": "ωB97M-V without its VV10 term, in PySCF, with all electrons in x2c-TZVPPall and diffuse functions. The polarisability is the electronic part alone, from the dipole in small static fields."}, "checks_against_measurements": ["On 1 measured peak cross section of a transition metal's compound, BEB on Hartree–Fock's levels is off by 0.30 Å² (2.0%), but that is too few to judge. BEB on G₀W₀'s levels is off by 9.7%.", "The rates, and the cross sections away from the peak, aren't checked.", "On 23 measured first photoelectron bands of transition metals' compounds (mostly closed shells), G₀W₀ is off by a mean of 0.25 eV (2.6%) and at most 0.7 eV, which passes the limit of 5% that was set beforehand. Their deeper levels aren't checked.", "On 16 measured polarisabilities (of hydrides, halides, three metallocenes and OsO4), ωB97M-V is off by a mean of 0.31 Å³ (3.6%), which passes the limit of 6% that was set beforehand, as do its trends. It had no case like this one, so this counts as unchecked."], "vertical_ionisation_energy_eV": {"ωB97M-V": 7.24, "PBE0-D3(BJ)": 7.18, "r²SCAN-D4": 7.15, "B2GP-PLYP-D3(BJ)": 7.26}, "Hartree–Fock_orbitals_[binding_eV,kinetic_eV,electrons]": [[7.4, 38.9, 2, "moved to the ionisation energy"], [8.7, 42.2, 2], [9.6, 37.1, 2], [10.2, 61.9, 2], [10.9, 64.8, 2], [11.4, 56.2, 2], [11.6, 43.5, 2], [12.6, 55.8, 2], [14.4, 35.4, 6], [15.1, 34.1, 2], [15.4, 33.0, 2], [15.5, 27.0, 4], [15.9, 28.6, 2], [16.2, 33.4, 2], [16.3, 30.0, 2], [16.9, 50.8, 4], [17.7, 50.7, 2], [18.0, 37.4, 2], [19.4, 27.2, 2], [20.2, 35.8, 4], [21.4, 67.3, 2], [25.0, 40.4, 2], [26.3, 41.2, 4], [27.1, 36.2, 2], [29.2, 42.2, 2], [32.0, 38.2, 2], [40.2, 77.2, 2], [64.3, 64.8, 6], [101.8, 43.2, 2], [306.2, 435.9, 20], [561.3, 794.4, 2]], "BEB_cross_section_Å²": {"8 eV": 0.187, "10 eV": 0.948, "12 eV": 2.27, "15 eV": 4.67, "20 eV": 10.1, "30 eV": 18.7, "50 eV": 26.2, "70 eV": 28.0, "100 eV": 27.6, "200 eV": 22.3, "500 eV": 13.3, "1000 eV": 8.12}, "its_peak": {"eV": 78, "Å²": 28.1}, "BEB_rate_coefficient_for_Maxwellian_electrons_m³_per_s": {"kT = 2 eV": {"value": 1.3e-15, "with_the_methods'_highest_and_lowest_ionisation_energies": [1.3e-15, 1.3e-15]}, "kT = 3 eV": {"value": 7.6e-15, "with_the_methods'_highest_and_lowest_ionisation_energies": [7.5e-15, 7.7e-15]}, "kT = 5 eV": {"value": 4.1e-14, "with_the_methods'_highest_and_lowest_ionisation_energies": [4.1e-14, 4.1e-14]}, "kT = 10 eV": {"value": 2e-13, "with_the_methods'_highest_and_lowest_ionisation_energies": [2e-13, 2e-13]}}, "on_G₀W₀'s_levels": {"G₀W₀_levels_[binding_eV,kinetic_eV,electrons,make-up]": [[7.2, 44.4, 2, "69% C 2p, 21% Rh 4d"], [7.9, 51.9, 2, "57% C 2p, 32% Rh 4d"], [8.1, 64.7, 2, "76% Rh 4d"], [9.0, 66.6, 2, "81% Rh 4d"], [9.2, 36.8, 2, "81% C 2p"], [10.2, 51.2, 2, "47% Rh 4d, 46% C 2p"], [10.7, 50.9, 2, "45% Rh 4d, 37% C 2p"], [10.8, 41.9, 2, "65% C 2p, 20% Rh 4d"], [13.1, 36.7, 6, "76% C 2p"], [13.6, 32.7, 2, "75% C 2p"], [14.0, 34.5, 2, "66% C 2p, 27% H 1s"], [14.5, 27.5, 4, "62% C 2p, 34% H 1s"], [14.7, 33.9, 4, "68% C 2p"], [14.9, 30.2, 2, "67% C 2p"], [15.0, 49.5, 4, "53% O 2p, 36% C 2p"], [15.2, 52.2, 2, "32% C 2p, 30% O 2p"], [16.1, 38.1, 2, "57% C 2p"], [17.6, 27.8, 2, "53% C 2p, 28% H 1s"], [18.0, 37.7, 4, "46% C 2p, 25% C 2s"], [18.2, 62.8, 2, "36% O 2p, 26% C 2s"], [21.8, 41.7, 2, "38% C 2p, 37% C 2s"], [22.5, 42.2, 4, "55% C 2s, 29% C 2p"], [23.6, 37.2, 2, "53% C 2s, 26% H 1s"], [24.8, 42.7, 2, "75% C 2s"], [26.9, 38.8, 2, "62% C 2s, 25% C 2p"], [33.7, 78.3, 2, "58% O 2s"], [56.4, 65.4, 4, "98% Rh 4p", "DFT's"], [57.1, 64.9, 2, "97% Rh 4p", "DFT's"], [90.0, 43.9, 2, "95% Rh 4s", "DFT's"], [280.2, 435.4, 20, "99% C 1s", "DFT's"], [524.4, 793.7, 2, "100% O 1s", "DFT's"]], "BEB_cross_section_Å²": {"8 eV": 0.198, "10 eV": 1.49, "12 eV": 3.39, "15 eV": 6.68, "20 eV": 13.7, "30 eV": 23.6, "50 eV": 31.6, "70 eV": 33.3, "100 eV": 32.4, "200 eV": 25.8, "500 eV": 15.3, "1000 eV": 9.27}, "its_peak": {"eV": 74, "Å²": 33.3}, "BEB_rate_coefficient_for_Maxwellian_electrons_m³_per_s": {"kT = 2 eV": 1.8e-15, "kT = 3 eV": 1.1e-14, "kT = 5 eV": 5.5e-14, "kT = 10 eV": 2.5e-13}, "agreement": "Its first level, at 7.22 eV, is within 1% of ωB97M-V's vertical ionisation energy without its spin–orbit shift. Its peak is 18% above that on Hartree–Fock's levels, and its rate at kT = 3 eV is 42% above theirs."}, "in_ωB97M-V": {"dipole_moment_D": 1.93, "mean_polarisability_Å³": 22.4}, "atoms_in_ωB97X-D3(BJ)_Å": "Rh 0.000 0.000 0.000; C 1.158 0.433 1.824; C -0.121 -0.034 2.279; C -0.266 -1.362 1.810; C 0.946 -1.744 1.137; C 1.845 -0.653 1.179; H 1.583 1.416 2.029; H -0.850 0.539 2.850; H -1.138 -2.000 1.947; H 1.135 -2.716 0.682; H 2.856 -0.627 0.777; C 0.205 -1.682 -2.794; C -0.596 -1.044 -1.728; C -1.642 -0.682 -1.126; C -3.095 -0.545 -0.891; H 0.906 -2.417 -2.369; H 0.805 -0.928 -3.327; H -0.445 -2.193 -3.522; H -3.389 0.516 -0.908; H -3.371 -0.945 0.096; H -3.671 -1.081 -1.663; C 0.020 1.581 -0.933; O 0.018 2.557 -1.537", "run_times": ["ωB97X-D3(BJ) relaxations of a neutral species, with its vibrations, and its single points in four functionals and with spin–orbit coupling, and its ions at that structure, its Hartree–Fock orbitals and its dipole in small fields, in PySCF (23 atoms): 2,712 s on 16 vCPUs (Intel Xeon).", "ωB97X-D3(BJ) single points of a neutral and its cation, with the neutral's Hartree–Fock orbitals and G0W0 levels, in PySCF (23 atoms): 372 s on 16 vCPUs (Intel Xeon)."]}